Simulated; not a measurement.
{"material": "amorphous Al₇₁Na₂₉ oxide", "family": "silicate glasses and oxynitrides", "design": {"base": "Al", "second": "Na", "second_percent": 29, "third": null, "third_percent": 0, "fourth": null, "fourth_percent": 0, "nitrogen": 0}, "nominal_atomic_percent": {"Al": 32.13, "Na": 13.12, "O": 54.75}, "method": "The learned potential PET-MAD-S 1.6 cooled 6 melts of about 100 atoms (starting temperature 3100 to 3800 K) at 69 to 84 K/ps, with its pressure corrected to DFT's, to 45% of their starting temperature, and then to 300 K in a few ps. r²SCAN+rVV10 then relaxed each glass's atoms and volume at 0 K. Springs kept the hot anions from pairing. So fast a quench leaves more disorder than a real glass has, and the composition may really crystallise or unmix. VASP then calculated the cells in r²SCAN+rVV10 at one k-point, without spin. A cell counts as relaxed if no force is over 0.15 eV/Å. A learned potential proposes how the ions follow a strain or a field, and directions in which it slides are pinned. That can leave one cell's modulus a fifth too high. The moduli are Voigt's averages, an upper bound. Neighbours are counted within 1.32 times the cation's usual distance to its three nearest anions, and their means are over the cations. The mean bond length averages each kind of bond's median. The formation energy is from the elements' crystals and molecules, whose runs had their own cutoff and k-meshes, with no correction. The electrons' responses are plain r²SCAN's. The spectrum is of independent electrons on a finer mesh, with the empty bands raised by HSE06's shift. Tauc's line is fitted where α is 30,000 to 200,000 per cm, and no gap is given where it ends well below the cells' lowest transitions. The index is at 633 nm, from ε∞ in a finite field, with that spectrum's dispersion.", "check_against_measurements": {"summary": "Against measurements on dense films and bulk glasses of oxides and oxynitrides, this method's mean error, and its root-mean-square error in a change, were: density 1% low and 5% (45 cases); Young's modulus 18% low and 21% (29 cases); index 1% high and 3% (34 cases); dielectric constant κ 3% low and 37% (76 cases); Tauc gap 13% low and 23% (31 cases, and 1 with no value). Over amorphous materials of all sorts, they were 1% high and 2% for 50 bond lengths, and 1% high and 13% for 53 coordination numbers. No formation energy or thermal conductivity was compared.", "properties": {"density": {"bar": "met", "least_change_taken_as_resolved": "12%"}, "Young's modulus": {"bar": "missed, with an error in a change of 21% (23% among films), against a bar of 11% and 64% for predicting no change", "least_change_taken_as_resolved": "26%"}, "refractive index": {"bar": "missed, with an error in a change of 4.1% among films, against a bar of 3.5% and 19% for predicting no change", "least_change_taken_as_resolved": "7%"}, "dielectric constant κ": {"bar": "missed, with an error in a change of 37% (45% among films), against a bar of 15% and 90% for predicting no change", "least_change_taken_as_resolved": "57%"}, "Tauc gap": {"bar": "missed, with an error in a change of 23%, against a bar of 9% and 39% for predicting no change", "least_change_taken_as_resolved": "26%"}, "mean bond length": {"bar": "missed, with an error in a change of 2.7% among films, against a bar of 2% and 22% for predicting no change", "least_change_taken_as_resolved": "4%"}, "mean coordination number": {"bar": "missed, with an error in a change of 13% (15% among films), against a bar of 10% and 69% for predicting no change", "least_change_taken_as_resolved": "17%"}}}, "density_g_per_cm3": {"mean": 2.747, "standard_error": 0.017, "cells": 6}, "youngs_modulus_gpa": {"mean": 104.622, "standard_error": 1.945, "cells": 6}, "refractive_index": {"mean": 1.587, "standard_error": 0.004, "cells": 4}, "static_dielectric_constant": {"mean": 7.184, "standard_error": 0.149, "cells": 4}, "tauc_gap_ev": {"mean": 5.061, "standard_error": 0.049, "cells": 4}, "mean_coordination": {"mean": 4.622, "standard_error": 0.047, "cells": 6}, "mean_bond_length_angstrom": {"mean": 2.002, "standard_error": 0.014, "cells": 6}, "formation_energy_ev_per_atom": {"mean": -2.985, "standard_error": 0.007, "cells": 6}, "reuss_lower_bound_on_youngs_modulus_gpa": 98.519, "neighbours": {"Al": {"O": {"number": 4.224, "median_distance_angstrom": 1.777}}, "Na": {"O": {"number": 5.603, "median_distance_angstrom": 2.42}}, "O": {"Al": {"number": 2.48, "median_distance_angstrom": 1.777}, "Na": {"number": 1.336, "median_distance_angstrom": 2.42}}}, "spectrum": {"note": "Near and below the gap it includes the defect states that so fast a quench leaves.", "photon_energy_ev": [4.1, 4.6, 5.1, 5.6, 6.1, 6.6, 7.1, 7.6, 8.1], "epsilon_2": [0.0, 0.0, 0.014, 0.037, 0.185, 0.337, 0.574, 0.76, 0.856]}, "notes_on_the_results": {"remarks": ["HSE06's highest filled and lowest empty levels at Γ, which may be a defect's, lie 4.93, 5.00, 5.23, 5.23 eV apart in the cells. It puts the six levels on each side of the gap 1.10 eV further apart, on average, than r²SCAN does.", "Tauc's line is fitted to the cells' mean r²SCAN spectrum of independent electrons, raised by that much, where α is 30,000 to 200,000 cm⁻¹. α first reaches 10,000 cm⁻¹ at 5.75 eV and 100,000 cm⁻¹ at 7.05 eV.", "The cells' own indices are 1.594, 1.579, 1.582, 1.594, and those cells' mean density is 2.730 g/cm³."]}, "run_times": ["melt and quench on the learned potential PET-MAD-S 1.6 (with VASP's single points, to correct its pressure), 6 runs (97 to 102 atoms): 6,674 to 14,205 s each on 4 vCPUs (AMD EPYC).", "r²SCAN+rVV10 relaxation in VASP, 6 runs (97 to 102 atoms): 423 to 806 s each on 16 vCPUs (AMD EPYC).", "r²SCAN response to a field in VASP, 4 runs (97 to 102 atoms): 580 to 1,418 s each on 16 vCPUs (AMD EPYC, Intel Xeon).", "r²SCAN+rVV10 force constants in VASP, 4 runs (97 to 102 atoms): 697 to 1,181 s each on 16 vCPUs (AMD EPYC, Intel Xeon).", "r²SCAN+rVV10 elastic constants in VASP, 6 runs (97 to 102 atoms): 1,290 to 1,958 s each on 16 vCPUs (AMD EPYC, Intel Xeon).", "HSE06 levels in VASP, 4 runs (97 to 102 atoms): 115 to 152 s each on 16 vCPUs (AMD EPYC, Intel Xeon).", "r²SCAN optical spectrum in VASP, 4 runs (97 to 102 atoms): 478 to 687 s each on 16 vCPUs (AMD EPYC)."]}